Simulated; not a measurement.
{"reaction": "ZnHCl → ZnCl + H", "what": "Loss of H from chlorohydridozinc as a radical, in the gas", "about": "Each species is calculated as one uncharged molecule in vacuum, in its lowest form found, whatever its form in a real solid, liquid or vapour. Molecules are chosen to fill series, and some have never been made.", "series": ["Loss of H from MHCl as a radical, in the gas", "Loss of X from ZnClX as a radical, in the gas", "Loss of H from ZnHZ as a radical, in the gas"], "method": {"program": "The DFT code, in Gaussian basis sets, with all electrons and scalar relativity (X2C).", "structures": "Shapes, conformers and spins were searched with the learned potential OrbMol-v2. The lowest few of each spin were then relaxed in PBE0-D3(BJ), which also gave the harmonic vibrations. That used x2c-TZVPPall on C and H, and the energies' basis on other atoms.", "energies": "Single points on those structures, each with a search for lower electronic states, in x2c-TZVPPall (quadruple zeta from K on) with added diffuse functions, and with no counterpoise correction. Open shells are unrestricted, and so is a singlet where that lowers it. Each species has the spin that is lowest in ωB97M-V, which is the main method. ωB97M(2) is a double hybrid.", "CCSD(T)": "On restricted Hartree–Fock orbitals, in x2c-TZVPPall, plus MP2's change on going to x2c-QZVPPall with added diffuse functions. Hf to Hg instead have cc-pwCVTZ-PP and cc-pwCVQZ-PP, with core potentials. The valence is correlated, with any shells just under it, and the rest is frozen. It isn't extrapolated to a complete basis.", "thermal_terms": "An ideal gas at 1 bar, of rigid rotors with PBE0-D3(BJ)'s unscaled harmonic vibrations. The entropy of modes under about 100 cm⁻¹ is damped by Grimme's formula. Only one conformer counts, so entropies and free energies of floppy molecules are rough. All the methods share these terms, and the spin–orbit shift.", "charges_and_bond_orders": "Intrinsic charges and spin populations come from the DFT code's own form of intrinsic atomic orbitals, and bond orders are Wiberg–Mayer indices in similar orbitals.", "spin_orbit_coupling": "Only degenerate radicals' first-order lowering is counted, from their PBE0 orbitals, or for a free atom from the DFT code's built-in PBE atom."}, "check_against_measurements": "On 36 measured main-group bond enthalpies (nearly all to H, halogens or alkyls, and none of them to Ga or In), ωB97M-V is off by a mean of 10 kJ/mol (3.1%), and passes the marks that were set beforehand. Its changes between like molecules are 18% off, and 40 of the 40 clear ones have the right sign. The other methods' mean errors are PBE0-D3(BJ) 4.7% on 39, r²SCAN-D4 5.4% on 39, ωB97M(2) 3.3%, CCSD(T) 3.3% on 38. Cases that the two ωB97M functionals were probably fitted to don't count for those.", "check_of_the_search": "Of 139 random reactions that were searched again, with 2.5 times the effort and other random starts, 0 of 263 species and 2 of 32 saddles came out over 4 kJ/mol lower. The largest fall in a barrier was 41 kJ/mol (13%). The reaction enthalpies moved by a mean of 0.1 kJ/mol (0.04%). That leaves out 1 whose repeat hadn't ended.", "products_less_reactants": {"enthalpy_at_298_K_kJ_per_mol": {"ωB97M-V": 337.7, "PBE0-D3(BJ)": 319.5, "r²SCAN-D4": 329.0, "ωB97M(2)": 335.8, "CCSD(T)": 342.8}, "agreement": "The 5 values agree on its sign. They span 23 kJ/mol, or 7% of ωB97M-V's.", "its_parts_kJ_per_mol": {"ωB97M-V electronic energy": 350.7, "spin–orbit shift": 0.0, "PBE0-D3(BJ) zero-point energy": -18.0, "heating to 298 K": 5.0}, "PBE0-D3(BJ)_entropy_at_298_K_J_per_mol_K": 115, "ωB97M-V_Gibbs_energy_at_1_bar_kJ_per_mol": {"298 K": 303, "500 K": 280, "700 K": 256}, "D3(BJ)_dispersion's_part_of_PBE0's_value_kJ_per_mol": 0.7}, "the_broken_bond_in_PBE0-D3(BJ)": {"ligand": "H", "distances_Å": {"Zn–H": 1.502}, "bond_order": 0.66, "relaxed_force_constant_N_per_m": 242, "ligand's_intrinsic_charge_e": -0.43, "ligand's_Bader_charge_e": -0.29, "electronic_energy_to_part_the_unrelaxed_fragments_kJ_per_mol": 334, "their_relaxation_afterwards_kJ_per_mol": {"the rest": -2, "the ligand": 0}}, "ceilings_on_the_rate": {"method": "A rough ceiling, as no path was searched: the equilibrium constant, times the rate at which the two products would rejoin if every collision of hard spheres 5 Å across did so, and at most kT/h. A barrier to rejoining, a change of spin or the need to line up makes the real rate lower, perhaps by powers of ten. It's the forward rate alone, in the high-pressure limit, so a small molecule at a reactor's pressure can be far slower, and a surface far faster. The rates aren't checked against measurements, and an error of 10 kJ/mol changes one 8-fold at 300 °C. The methods share their entropies, whose error can be tenfold too, and isn't in the spread.", "200 °C": {"log10_of_the_rate_per_s": {"ωB97M-V": -20.7, "PBE0-D3(BJ)": -18.7, "r²SCAN-D4": -19.7, "ωB97M(2)": -20.5, "CCSD(T)": -21.2}, "spread_across_methods_in_powers_of_ten": 2.6, "in_ωB97M-V": {"set_by": "the products' parting", "ΔH_kJ_per_mol": 339, "log10_of_the_prefactor_of_exp(−ΔH/RT)_per_s": 16.8}}, "300 °C": {"log10_of_the_rate_per_s": {"ωB97M-V": -14.2, "PBE0-D3(BJ)": -12.5, "r²SCAN-D4": -13.4, "ωB97M(2)": -14.0, "CCSD(T)": -14.6}, "spread_across_methods_in_powers_of_ten": 2.1, "in_ωB97M-V": {"set_by": "the products' parting", "ΔH_kJ_per_mol": 340, "log10_of_the_prefactor_of_exp(−ΔH/RT)_per_s": 16.8}}, "400 °C": {"log10_of_the_rate_per_s": {"ωB97M-V": -9.6, "PBE0-D3(BJ)": -8.2, "r²SCAN-D4": -8.9, "ωB97M(2)": -9.5, "CCSD(T)": -10.0}, "spread_across_methods_in_powers_of_ten": 1.8, "in_ωB97M-V": {"set_by": "the products' parting", "ΔH_kJ_per_mol": 340, "log10_of_the_prefactor_of_exp(−ΔH/RT)_per_s": 16.8}}}, "species": [{"species": "ZnHCl", "name": "chlorohydridozinc", "formula": "HClZn", "spin": "singlet", "starts_relaxed": {"by the learned potential": 8, "by DFT, until clearly higher": 3}, "in_PBE0-D3(BJ)": {"bonds_to_the_centre": [{"ligand": "H", "count": 1, "distances_Å": {"Zn–H": 1.502}, "bond_order": 0.66, "relaxed_force_constant_N_per_m": 242, "ligand's_intrinsic_charge_e": -0.43}, {"ligand": "Cl", "count": 1, "distances_Å": {"Zn–Cl": 2.084}, "bond_order": 0.4, "relaxed_force_constant_N_per_m": 253, "ligand's_intrinsic_charge_e": -0.72}], "angles_degrees": {"Cl–Zn–H": [180]}, "centre's_charge_e": {"intrinsic": 1.16, "Bader": 0.89}, "dipole_moment_D": 1.76, "highest_filled_level_eV": -8.93, "orbital_gap_eV": 8.27, "zero_point_energy_kJ_per_mol": 20.2, "entropy_at_298_K_J_per_mol_K": 244, "strongest_harmonic_infrared_bands_[cm⁻¹,km/mol]": [[431, 35], [457, 128], [2034, 70]], "atoms_Å": "Zn 0.000 0.000 0.000; H 1.409 -0.118 0.508; Cl -1.954 0.163 -0.706"}}, {"species": "ZnCl", "name": "zinc monochloride", "formula": "ClZn", "spin": "doublet", "⟨S²⟩_in_ωB97M-V": 0.753, "starts_relaxed": {"by the learned potential": 8, "by DFT, until clearly higher": 1}, "in_PBE0-D3(BJ)": {"bonds_to_the_centre": [{"ligand": "Cl", "count": 1, "distances_Å": {"Zn–Cl": 2.141}, "bond_order": 0.5, "relaxed_force_constant_N_per_m": 191, "ligand's_intrinsic_charge_e": -0.76}], "centre's_charge_e": {"intrinsic": 0.76, "Bader": 0.58}, "centre's_intrinsic_spin_population": 0.76, "dipole_moment_D": 2.68, "highest_filled_level_eV": -6.67, "orbital_gap_eV": 3.07, "zero_point_energy_kJ_per_mol": 2.2, "entropy_at_298_K_J_per_mol_K": 244, "strongest_harmonic_infrared_bands_[cm⁻¹,km/mol]": [[376, 42]], "atoms_Å": "Zn 0.000 0.000 0.000; Cl 0.016 0.738 2.009"}}, {"species": "H", "name": "hydrogen atom", "formula": "H", "smiles": "[H]", "spin": "doublet", "⟨S²⟩_in_ωB97M-V": 0.75}], "run_times": ["search over shapes, conformers and spins, with the learned potential OrbMol-v2, 2 runs (2 to 3 atoms): 12 to 15 s each on 4 vCPUs (AMD EPYC).", "PBE0-D3(BJ) relaxations and vibrations, in the DFT code, 3 runs (1 to 3 atoms): 4 to 54 s each on 4 vCPUs (AMD EPYC, Intel Xeon).", "single points in four functionals, with PBE0's charges and bond orders, in the DFT code, 3 runs (1 to 3 atoms): 7 to 26 s each on 4 vCPUs (AMD EPYC, Intel Xeon).", "CCSD(T) in a triple-zeta basis, and MP2 in a quadruple-zeta one, in the DFT code, 3 runs (1 to 3 atoms): 2 to 9 s each on 4 vCPUs (AMD EPYC).", "PBE0-D3(BJ) single points of the two unrelaxed fragments, in the DFT code (2 atoms): 5 s on 4 vCPUs (AMD EPYC)."]}